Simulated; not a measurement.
{"formula": "ZnB4O7", "space_group": "Cmcm", "property": "effective masses", "method": {"name": "r²SCAN without spin–orbit coupling or phonons, as the bare bands' conductivity masses, averaged over each edge's carriers at 300 K", "program": "The DFT code and BoltzTraP2 26.3.1", "known_error": "In our tests against HSE06 with spin–orbit coupling, r²SCAN's mean masses were 8% off for the electrons of 12 semiconductors and 13% off for the holes of nine, which were mostly too light."}, "notes": ["A carrier's mass is the harmonic mean over directions.", "The distance to the next band is the least at one k-point, among the states within 0.1 eV of the edge.", "Coordinates of k are in the reciprocal axes of the conventional cell.", "The remaining notes are on the crystal's structure and ground state.", "A real form can lie above another if it is made at high pressure or temperature. DFT can also misrank two forms, as r²SCAN puts rutile above anatase, and hcp Co above bcc.", "The gap in r²SCAN is typically 20 to 30% too narrow, by our tests."], "values": {"electron_mass_mₑ": 0.68, "electron_masses_by_direction_mₑ": {"along c": 0.5, "along a": 0.75, "along b": 0.95}, "electron_density_of_states_mass_mₑ": 0.69, "effective_density_of_conduction_states_at_300_K_per_cm3": 1.4e+19, "conduction_bottom_at": "Γ", "distance_to_the_next_conduction_band_eV": 0.4, "hole_mass_mₑ": 1.6, "hole_masses_by_direction_mₑ": {"along b": 1.2, "along c": 1.6, "along a": 2.2}, "hole_density_of_states_mass_mₑ": 2.5, "effective_density_of_valence_states_at_300_K_per_cm3": 9.7e+19, "valence_top_at": "near k = (0, 0, 0.27)", "distance_to_the_next_valence_band_eV": 0.17}, "structure": {"cell": {"a": 10.813, "b": 6.482, "c": 5.163}, "sites": [["Zn", "4c", 0, 0.2336, 0.25], ["B", "8e", 0.2976, 0, 0], ["B", "8g", 0.1174, 0.8079, 0.25], ["O", "4c", 0, 0.9218, 0.25], ["O", "8g", 0.2203, 0.9759, 0.25], ["O", "16h", 0.1279, 0.317, 0.5219]], "relaxed_in": "r²SCAN", "starting_structure": "a calculated one from the Materials Project"}, "ground_state": {"method": "r²SCAN", "program": "dft", "energy_above_hull_meV_per_atom": 22, "magnetic_order": "none"}, "notes_on_the_results": {"notes": ["The remaining notes are on the crystal's structure and ground state.", "The crystal lies 22 meV per atom above another structure of this formula, one from the Materials Project in space group Pbca."]}, "run_times": {"this_property": ["r²SCAN single point with band energies, 5 runs (24 atoms, 75 k-points): from 8 s (bands at 58 k-points) to 20 s (bands at 320 k-points) on 16 vCPUs, summing to 84 s.", "r²SCAN single point with band energies (24 atoms, 75 k-points, bands at 20 k-points): 8 s on 4 vCPUs (AMD EPYC).", "BoltzTraP2, band interpolation and Boltzmann transport (24 atoms, 5 bands, 541 irreducible k-points): 24 s on 4 vCPUs (AMD EPYC).", "Together these used 25 vCPU-minutes."]}}